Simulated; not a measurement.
{"title": "On fluorinated α-Al₂O₃(0001), with 15.3 F per nm², Al(CH₃)₃ hands one CH₃ to one Al atom that has 1 already, and leaves with one of the surface's halogen atoms", "sort": "barrier of a ligand exchange", "process": "A model of a step in thermal atomic layer etching. Materials and reagents are varied systematically, so this pair needn't be a known or workable etch.", "equation": "F* + Al(CH₃)₃ → CH₃* + AlF(CH₃)₂", "notation": "A star marks what is bound to the surface. Each gas is the one written molecule, though some would condense or form dimers, as those of Al and Ga do strongly.", "surface": "fluorinated α-Al₂O₃(0001), with 15.3 F per nm². The reacting atom is one of the top Al atoms, chosen for its bonds to F. Before any exchange it has 3 O and 3 F as neighbours, of which no F is terminal. Only paths that hand the ligand to that atom were searched. It already carries 1 CH₃ in place of as many of the surface's F, in the lowest form that a search with the potential and DFT's relaxations found.", "series": [{"series": "On fluorides and fluorinated surfaces, Al(CH₃)₃ hands one CH₃ to a metal atom that has 1 already, and leaves with one of the surface's halogen atoms", "what_changes": "the surface", "here": "fluorinated α-Al₂O₃(0001), with 15.3 F per nm²"}, {"series": "On fluorinated α-Al₂O₃(0001), with 15.3 F per nm², Al(CH₃)₃ hands one CH₃ after another to one Al atom", "what_changes": "the number that the atom has already", "here": 1}], "method": {"slab": "The slab was cut from the bulk crystal, with 4 Al–O₃–Al layers, of which the lowest is held. Each outer Al and its three O were replaced by three F. Its back has the same ending, which is held too. For this record DFT relaxed all but the 28 held atoms of the slab's 129 (Al₄₂CH₃O₄₂F₄₁), in a periodic cell of 12.58 by 12.58 Å at 120° (1.37 nm²) that is 22.5 Å high.", "dft": "Plane-wave PAW DFT, with a cutoff of 570 eV (around which the plane waves fade out), the Γ point alone, Gaussian smearing of 0.02 eV and a dipole correction. Each gas is one molecule in a box, at the same cutoff. Structures were converged on r²SCAN+rVV10's own forces, to 0.03 eV/Å unless a doubt says otherwise, by our optimiser, in which a learned potential only chooses the next point. Each energy is then a single point with a search for lower electronic states, magnetic ones included. The values in HSE06-D3(BJ), rev-vdW-DF2, RPBE and ωB97M-V are such single points on r²SCAN+rVV10's structures, and not those methods' own minima or saddles. RPBE has no dispersion term, so can put a state that dispersion binds, as it does a large adsorbed molecule, far too high.", "search": "Paths were searched with the potential PET-MAD (PET-MAD-S 1.6, learned from r²SCAN without spin), with D3(BJ) added. From 48 choices of reacting atoms it relaxed 206 poses with the bonds half made, tried to climb from 37 of them to saddles, and drove the bonds from 52 other starts, and found 7 paths, repeats included. The choices were of these sorts: Al goes to a bridging F of the same Al atom; Al goes to a bridging F that isn't bonded to that Al atom. One of the lowest paths was then tried in DFT. Each saddle has a negative curvature in DFT, and was followed down on both sides. A lower path, or another reaction altogether, may exist. Any barrier between the gas and the path's start wasn't searched for in DFT. Where a path's products lie above its saddle, it was ranked mostly by their energy in the potential.", "zero_point_terms": "They are harmonic, from the vibrations of 17 atoms at and around the reacting bonds, with all the others held. None is given for a value whose free molecule isn't wholly among those atoms.", "warnings": "The optimiser's points go through the program's interface for dynamics, which can warn of a trajectory's energy whenever the search jumps to an unrelated structure. A real change of electronic state at a given structure shows against its single point, and is then listed as a doubt."}, "known_errors": ["This sort missed our check against the temperatures at which chlorosilanes begin to exchange Cl for F on fluoride powders, which tests only an order. Over 14 cases, the path's highest point over the free reagent in r²SCAN+rVV10 put 16 of 22 like pairs (73%) in the measured order, where the mark was 75% and chance gives 50%. No other reagent or sort of surface was tested. Si(CH₃)₄, which doesn't react, lay above SiCl₄ on 5 of the 5 fluorides that have both values, where the mark was 5 of 6. No single step's measured barrier was found.", "A search with twice the effort and another seed led DFT to a highest saddle or a product over 0.1 eV lower in 8 of 28 repeated cases (by up to 1.19 eV), and to another sort of outcome in 3. On bare oxides alone, it found a lower one in 4 of 7. A finer k-mesh changed 14 cases' energies by 0.003 eV on average (0.4% of their mean size), and by at most 0.01.", "Molecules and crystals passed our check of the changes between like cases, against measured or tabulated enthalpies, which include the vibrations that these energies lack. r²SCAN+rVV10's mean errors, with their shares of the enthalpies' mean size, were 0.17 eV (5%) for 19 sublimations of halides, 0.10 eV (9%) for 13 gaseous dimers and adducts, 0.31 eV (33%) for 9 gas reactions that each exchange two to four F for Cl (half of it from InF₃ alone) and 0.33 eV (35%) for 4 reactions that form gaseous acetylacetonates. In the first two groups its values mostly lie above the enthalpies. On r²SCAN+rVV10's structures the four shares were 4, 8, 50 and 52% in HSE06-D3(BJ); 11, 10, 39 and 46% in rev-vdW-DF2; 43, 42, 41 and 53% in RPBE; 4, 5, 35 and 24% in ωB97M-V.", "Energies are electronic ones, extrapolated to no smearing, with no zero-point, thermal or entropy terms and no spin–orbit coupling. They hold for this slab and coverage, and the slab's size wasn't varied for this case.", "No deeper bound state was searched for in this case."], "doubts": ["Its metal atoms are sixfold, under a closed layer of bridging F, so it's probably far less reactive than a rough fluorinated surface.", "Some of these results are doubtful; see the notes after them."], "reacting_bonds": {"site_and_mechanism": "Al goes to a bridging F that isn't bonded to that Al atom", "bonds_to_form": ["C135–Al104", "Al130–F114"], "bonds_to_break": ["Al130–C135"]}, "outcome": "Two saddles were found on the path. The step's largest rise is from the adsorbed complex to the products apart.", "values": [{"quantity": "barrier", "definition": "The energy of saddle 1 less that of the adsorbed complex. It's the path's largest rise from a minimum to a later saddle. The path itself starts 0.06 eV above the latter, and no barrier between those two was calculated.", "eV": {"r²SCAN+rVV10": 2.1, "HSE06-D3(BJ)": 2.18, "rev-vdW-DF2": 2.03, "RPBE": 2.31, "ωB97M-V": 2.03}, "agreement": "The slab's 4 methods with dispersion span 0.15 eV, or 7% of r²SCAN+rVV10's value.", "zero_point_term_to_add_eV": {"r²SCAN+rVV10": -0.02}}, {"quantity": "saddle's energy from the gas", "definition": "The energy of saddle 1 less that of the reactants apart. It's negative where the saddle lies below the gas's level.", "eV": {"r²SCAN+rVV10": 1.64, "HSE06-D3(BJ)": 1.65, "rev-vdW-DF2": 1.65, "RPBE": 2.57, "ωB97M-V": 1.55}, "agreement": "The slab's 4 methods with dispersion agree on the sign, and span 0.10 eV, or 6% of r²SCAN+rVV10's value. RPBE, without dispersion, has the same sign as r²SCAN+rVV10."}, {"quantity": "reverse barrier, with further reactions", "definition": "The energy of saddle 1 less that of the path's end. It's the largest such rise on the way back from the path's end. It isn't that of the equation as written, since other bonds have changed too (in the path's end, Al92–C126 parted).", "eV": {"r²SCAN+rVV10": 1.36, "HSE06-D3(BJ)": 1.34, "rev-vdW-DF2": 1.45, "RPBE": 1.95, "ωB97M-V": 1.31}, "agreement": "The slab's 4 methods with dispersion span 0.14 eV, or 10% of r²SCAN+rVV10's value.", "zero_point_term_to_add_eV": {"r²SCAN+rVV10": -0.01}}, {"quantity": "largest rise, with further reactions", "definition": "Each method's own largest rise from one state to a later one, between the reactants and the products, among the states that it calculated. In r²SCAN+rVV10 it's from the adsorbed complex to the products apart. It isn't that of the equation as written, since other bonds have changed too (in the surface after the step, Al92–C126 parted).", "eV": {"r²SCAN+rVV10": 3.29, "HSE06-D3(BJ)": 3.26, "rev-vdW-DF2": 2.69, "RPBE": 2.57, "ωB97M-V": 3.19}, "agreement": "The slab's 4 methods with dispersion span 0.60 eV, or 18% of r²SCAN+rVV10's value."}, {"quantity": "adsorption energy", "definition": "The energy of the adsorbed complex less that of the reactants apart. It's negative where the gas binds, before it reacts. Only places near the reacting sites were searched.", "eV": {"r²SCAN+rVV10": -0.45, "HSE06-D3(BJ)": -0.53, "rev-vdW-DF2": -0.38, "RPBE": 0.26, "ωB97M-V": -0.48}, "agreement": "The slab's 4 methods with dispersion agree on the sign, and span 0.15 eV, or 33% of r²SCAN+rVV10's value. RPBE, without dispersion, has the opposite sign to r²SCAN+rVV10."}, {"quantity": "reaction energy, with further reactions", "definition": "The energy of the products apart less that of the reactants apart. It's negative where the step releases energy. The surface after was relaxed from this path's end, and may not be in its lowest form. It isn't that of the equation as written, since other bonds have changed too (in the surface after the step, Al92–C126 parted).", "eV": {"r²SCAN+rVV10": 2.84, "HSE06-D3(BJ)": 2.73, "rev-vdW-DF2": 2.31, "RPBE": 1.52, "ωB97M-V": 2.71}, "agreement": "The slab's 4 methods with dispersion agree on the sign, and span 0.53 eV, or 19% of r²SCAN+rVV10's value. RPBE, without dispersion, has the same sign as r²SCAN+rVV10."}, {"quantity": "reaction energy before anything leaves, with further reactions", "definition": "The energy of the path's end less that of the reactants apart. It isn't that of the equation as written, since other bonds have changed too (in the path's end, Al92–C126 parted).", "eV": {"r²SCAN+rVV10": 0.28, "HSE06-D3(BJ)": 0.3, "rev-vdW-DF2": 0.2, "RPBE": 0.63, "ωB97M-V": 0.24}, "agreement": "The slab's 4 methods with dispersion agree on the sign, and span 0.10 eV, or 36% of r²SCAN+rVV10's value. RPBE, without dispersion, has the same sign as r²SCAN+rVV10."}, {"quantity": "desorption energy of what leaves, with further reactions", "definition": "The energy of the products apart less that of the path's end. It includes the surface's relaxation afterwards, and no barrier to it was searched for. It isn't that of the equation as written, since other bonds have changed too (in the surface after the step, Al92–C126 parted; in the path's end, Al92–C126 parted).", "eV": {"r²SCAN+rVV10": 2.55, "HSE06-D3(BJ)": 2.42, "rev-vdW-DF2": 2.11, "RPBE": 0.89, "ωB97M-V": 2.47}, "agreement": "The slab's 4 methods with dispersion agree on the sign, and span 0.44 eV, or 17% of r²SCAN+rVV10's value. RPBE, without dispersion, has the same sign as r²SCAN+rVV10."}, {"quantity": "reaction energy once the surface has settled", "definition": "The same equation's energy, with the surface after in the lowest form that a separate search found for the ligand on that atom. It was relaxed by DFT, at a cutoff of 570 eV throughout, and no path to it was calculated. This record's doubts don't cover that form.", "eV": {"r²SCAN+rVV10": 1.13, "rev-vdW-DF2": 1.04, "RPBE": 1.29, "HSE06-D3(BJ)": 1.02, "ωB97M-V": 1.06}, "agreement": "The slab's 4 methods with dispersion agree on the sign, and span 0.11 eV, or 10% of r²SCAN+rVV10's value. RPBE, without dispersion, has the same sign as r²SCAN+rVV10."}], "rate_constants": {"about": "log₁₀ of rates in s⁻¹ over one saddle at one site, by harmonic transition-state theory. Each takes its method's energies, and r²SCAN+rVV10's quantum vibrations of the atoms that the zero-point terms cover, with those under 50 cm⁻¹ raised to that. The spread is that of the methods with dispersion. It isn't the whole error, since tunnelling, other paths, anharmonic motion and the other atoms' entropy are left out. None is given where a barrier is too low for the theory, or from a molecule that the method binds by under 3kT. They haven't been checked against measurements, and aren't rates of growth or etching.", "tables": [{"of": "From the adsorbed complex over saddle 1. The molecule can desorb instead, so this doesn't rank gases by how readily they react. The products lie above this saddle, so the whole step can be far slower.", "rates": [{"celsius": 150, "log10_per_second": {"r²SCAN+rVV10": -12.2, "HSE06-D3(BJ)": -13.2, "rev-vdW-DF2": -11.5, "RPBE": null, "ωB97M-V": -11.4}, "spread_in_decades": 1.8}, {"celsius": 250, "log10_per_second": {"r²SCAN+rVV10": -7.4, "HSE06-D3(BJ)": -8.2, "rev-vdW-DF2": -6.8, "RPBE": null, "ωB97M-V": -6.8}, "spread_in_decades": 1.4}, {"celsius": 350, "log10_per_second": {"r²SCAN+rVV10": -4.2, "HSE06-D3(BJ)": -4.9, "rev-vdW-DF2": -3.7, "RPBE": null, "ωB97M-V": -3.6}, "spread_in_decades": 1.3}]}]}, "states": {"about": "All of these are r²SCAN+rVV10's, unless a key names another method. An atom's number is its place in the cell, and a bonded neighbour is any atom within about 1.3 times the sum of the covalent radii, which at a saddle can be a mere contact. Energies count from the surface before the step, with any arriving gas far away. An imaginary wavenumber is from DFT's curvature along a direction that the optimiser's model gave, so its size is a lower limit. Stiff vibrations are the harmonic ones above 1300 cm⁻¹, of the atoms around the reacting bonds alone. A slab's gap and edges are those of the whole thin slab at its k-points, surface states and underside included, so they aren't the material's own. Where a molecule has no bound empty level, its LUMO is a state of its box. The dipole is the whole cell's, and is positive where its positive end is on top. A bond is called parted once it's over a fifth longer than at first, so its atoms can still be bonded neighbours.", "in_order": [{"state": "the surface before the step", "is": "a minimum", "bonded_neighbours_Å": {"Al104": "F116 1.77, F113 1.79, O79 1.92, O73 1.94, O74 1.99, C126 2.03", "F114": "Al103 1.75, Al92 1.86"}, "bader_charges_e": {"Al104": 2.58, "F114": -0.9}, "gap_eV": {"r²SCAN+rVV10": 7.04, "HSE06-D3(BJ)": 7.82}, "band_edges_from_the_vacuum_eV": {"r²SCAN+rVV10": {"highest_filled": -8.41, "lowest_empty": -1.37}, "HSE06-D3(BJ)": {"highest_filled": -9.08, "lowest_empty": -1.25}}, "dipole_e_Å": 0.14}, {"state": "the arriving gas", "is": "a molecule of AlC₃H₉", "lengths_Å": {"Al130–C135": 1.95}, "stiff_vibrations_per_cm": [1442, 1447, 3005, 3070, 3099], "bonded_neighbours_Å": {"Al130": "C131 1.95, C135 1.95, C139 1.95", "C135": "H137 1.09, H136 1.09, H138 1.10, Al130 1.95"}, "bader_charges_e": {"Al130": 2.35, "C135": -0.75}, "homo_lumo_gap_eV": {"r²SCAN+rVV10": 5.76, "HSE06-D3(BJ)": 6.42}}, {"state": "the adsorbed complex", "is": "a minimum off the path, the lowest that was found with the gas whole, which may lie at another site", "energy_eV": -0.45, "lengths_Å": {"Al130–C135": 1.95, "Al130–F115": 2.76, "Al130–Al101": 4.04}, "stiff_vibrations_per_cm": [1441, 1446, 2999, 3066, 3101], "bonded_neighbours_Å": {"Al101": "F111 1.75, F120 1.76, F115 1.77, O83 1.91, O84 1.92, O75 1.92", "F115": "Al101 1.77, Al96 1.90", "Al130": "C135 1.95, C139 1.95, C131 1.96", "C135": "H137 1.09, H138 1.09, H136 1.10, Al130 1.95"}, "bader_charges_e": {"Al101": 2.62, "F115": -0.9, "Al130": 2.36, "C135": -0.74, "sum over the atoms from the gas": 0.04}, "gap_eV": {"r²SCAN+rVV10": 4.92, "HSE06-D3(BJ)": 5.65}, "dipole_e_Å": 0.03}, {"state": "the path's start", "is": "a minimum", "energy_eV": -0.39, "lengths_Å": {"C135–Al104": 4.55, "Al130–F114": 2.98, "Al130–C135": 1.95}}, {"state": "saddle 1", "is": "a saddle", "energy_eV": 1.64, "lengths_Å": {"C135–Al104": 2.36, "Al130–F114": 2.11, "Al130–C135": 2.06}, "angles_deg": {"Al130–C135–Al104": 93, "C135–Al130–F114": 110}, "imaginary_wavenumber_per_cm": 152, "stiff_vibrations_per_cm": [1303, 1432, 1484, 2939, 2986, 3097], "bonded_neighbours_Å": {"Al104": "F116 1.69, F113 1.74, C126 1.91, C135 2.36, Al92 2.93", "F114": "Al103 1.86, Al92 2.09, Al130 2.11", "Al130": "C139 1.94, C131 1.96, C135 2.06, F114 2.11", "C135": "H137 1.09, H136 1.10, H138 1.11, Al130 2.06, Al104 2.36"}, "bader_charges_e": {"Al104": 2.53, "F114": -0.94, "Al130": 2.4, "C135": -0.8}, "gap_eV": {"r²SCAN+rVV10": 5.45, "HSE06-D3(BJ)": 6.16}, "dipole_e_Å": 0.6, "other_bonds_since_the_reactants": "O73–Al104, O74–Al104 and O79–Al104 parted"}, {"state": "intermediate 1", "is": "a minimum", "energy_eV": 1.43, "lengths_Å": {"C135–Al104": 2.07, "Al130–F114": 1.96, "Al130–C135": 2.24}, "other_bonds_since_the_reactants": "O73–Al104, O74–Al104, O79–Al104, Al92–F114 and Al92–C126 parted"}, {"state": "saddle 2", "is": "a saddle", "energy_eV": 1.45, "lengths_Å": {"C135–Al104": 2.01, "Al130–F114": 1.91, "Al130–C135": 2.51}, "angles_deg": {"Al130–C135–Al104": 83, "C135–Al130–F114": 119}, "imaginary_wavenumber_per_cm": 116, "stiff_vibrations_per_cm": [1430, 1442, 2905, 3031, 3138], "bonded_neighbours_Å": {"Al104": "F116 1.73, F113 1.75, C126 1.92, C135 2.01", "F114": "Al103 1.90, Al130 1.91, Al92 2.42", "Al130": "F114 1.91, C139 1.93, C131 1.94, C135 2.51", "C135": "H137 1.09, H136 1.10, H138 1.11, Al104 2.01, Al130 2.51"}, "bader_charges_e": {"Al104": 2.51, "F114": -0.93, "Al130": 2.39, "C135": -0.86}, "gap_eV": {"r²SCAN+rVV10": 5.4, "HSE06-D3(BJ)": 6.15}, "dipole_e_Å": 0.92, "other_bonds_since_the_reactants": "O73–Al104, O74–Al104, O79–Al104, Al92–F114 and Al92–C126 parted"}, {"state": "the path's end", "is": "a minimum", "energy_eV": 0.28, "lengths_Å": {"C135–Al104": 1.92, "Al130–F114": 1.89, "Al130–C135": 4.06}, "stiff_vibrations_per_cm": [1445, 1449, 3027, 3095, 3104], "bonded_neighbours_Å": {"Al104": "F116 1.74, F113 1.75, C135 1.92, C126 2.05", "F114": "Al130 1.89, Al103 1.89, Al92 2.20", "Al130": "F114 1.89, C131 1.94, C139 1.94, C126 2.20", "C135": "H137 1.09, H136 1.09, H138 1.09, Al104 1.92"}, "bader_charges_e": {"Al104": 2.5, "F114": -0.93, "Al130": 2.42, "C135": -0.76}, "gap_eV": {"r²SCAN+rVV10": 5.84, "HSE06-D3(BJ)": 6.57}, "dipole_e_Å": 0.78, "other_bonds_since_the_reactants": "C126–Al130 formed, and O73–Al104, O74–Al104, O79–Al104 and Al92–C126 parted"}, {"state": "the surface after the step", "is": "a minimum", "lengths_Å": {"C135–Al104": 1.94}, "stiff_vibrations_per_cm": [1451, 1452, 3016, 3084, 3090], "bonded_neighbours_Å": {"Al104": "F113 1.79, F116 1.80, C135 1.94, C126 1.95", "C135": "H136 1.09, H138 1.09, H137 1.09, Al104 1.94"}, "bader_charges_e": {"Al104": 2.48, "C135": -0.74}, "gap_eV": {"r²SCAN+rVV10": 3.62, "HSE06-D3(BJ)": 4.57}, "band_edges_from_the_vacuum_eV": {"r²SCAN+rVV10": {"highest_filled": -6.68, "lowest_empty": -3.06}, "HSE06-D3(BJ)": {"highest_filled": -7.31, "lowest_empty": -2.74}}, "dipole_e_Å": 0.16, "other_bonds_since_the_reactants": "O73–Al104, O74–Al104, O79–Al104 and Al92–C126 parted"}, {"state": "the leaving gas", "is": "a molecule of AlC₂H₆F", "lengths_Å": {"Al130–F114": 1.66}, "bonded_neighbours_Å": {"F114": "Al130 1.66", "Al130": "F114 1.66, C131 1.94, C139 1.94"}, "bader_charges_e": {"F114": -0.89, "Al130": 2.41}, "homo_lumo_gap_eV": {"r²SCAN+rVV10": 6.15, "HSE06-D3(BJ)": 6.69}}]}, "structures": {"about": "Positions in Å of the reacting groups and the atoms that hold them, with the vacuum along +z. The minima and saddles are r²SCAN+rVV10's. The slab is periodic in its plane, so two bonded atoms may be printed a cell apart.", "the path's start": "O73 1.10 0.97 10.26; O74 0.27 -1.43 10.24; O79 -1.40 0.49 10.27; Al92 -1.77 2.05 11.22; Al103 -4.51 1.56 11.45; Al104 -0.02 0.04 11.53; F113 1.55 -0.38 12.26; F114 -3.04 1.24 12.36; F116 -1.05 -1.19 12.30; C126 -0.39 1.51 12.87; Al130 -3.51 1.20 15.30; C131 -2.89 3.06 15.35; H132 -1.81 3.20 15.31; H133 -3.35 3.67 14.56; H134 -3.23 3.50 16.30; C135 -2.29 -0.32 15.46; H136 -2.62 -0.99 16.25; H137 -2.30 -0.92 14.54; H138 -1.25 -0.05 15.66; C139 -5.44 0.88 15.30; H140 -5.72 -0.11 14.93; H141 -5.80 0.95 16.33; H142 -6.01 1.62 14.72", "saddle 1": "O73 1.15 1.01 10.23; O74 0.27 -1.52 10.19; O79 -1.42 0.50 10.36; Al92 -1.76 2.12 11.04; Al103 -4.51 1.54 11.46; Al104 -0.26 0.06 12.49; F113 1.42 -0.40 12.37; F114 -2.98 1.21 12.47; F116 -1.24 -1.30 12.27; C126 -0.12 1.90 13.00; Al130 -2.65 0.73 14.51; C131 -2.60 2.53 15.26; H132 -1.61 2.89 15.59; H133 -3.00 3.29 14.58; H134 -3.24 2.54 16.15; C135 -0.95 -0.42 14.69; H136 -0.79 0.01 15.69; H137 -1.36 -1.43 14.83; H138 0.10 -0.60 14.42; C139 -4.14 -0.39 15.06; H140 -4.13 -1.41 14.69; H141 -4.09 -0.44 16.15; H142 -5.11 0.05 14.82", "saddle 2": "O73 1.15 1.02 10.23; O74 0.29 -1.52 10.16; O79 -1.47 0.53 10.23; Al92 -1.75 2.11 10.85; Al103 -4.52 1.53 11.48; Al104 -0.09 -0.11 13.22; F113 1.47 -0.44 12.51; F114 -3.06 1.08 12.61; F116 -1.13 -1.11 12.27; C126 -0.02 1.80 13.40; Al130 -2.78 0.59 14.43; C131 -2.75 2.28 15.38; H132 -1.89 2.41 16.04; H133 -2.78 3.15 14.71; H134 -3.64 2.33 16.01; C135 -0.73 -0.74 15.01; H136 -1.06 -0.14 15.87; H137 -1.18 -1.73 15.07; H138 0.34 -0.88 15.30; C139 -3.91 -0.87 15.01; H140 -3.61 -1.86 14.68; H141 -3.88 -0.86 16.10; H142 -4.94 -0.71 14.70", "the path's end": "O73 1.14 1.03 10.22; O74 0.29 -1.52 10.17; O79 -1.46 0.51 10.22; Al92 -1.78 2.09 10.82; Al103 -4.52 1.54 11.45; Al104 0.13 -0.58 13.54; F113 1.48 -0.35 12.46; F114 -2.95 1.15 12.43; F116 -1.04 -1.13 12.38; C126 -0.25 1.41 13.89; Al130 -2.39 0.99 14.22; C131 -3.17 2.55 15.08; H132 -2.86 2.61 16.13; H133 -2.93 3.50 14.61; H134 -4.26 2.46 15.09; C135 0.56 -1.67 15.06; H136 0.37 -1.17 16.01; H137 -0.01 -2.60 15.06; H138 1.62 -1.94 15.04; C139 -2.76 -0.77 14.95; H140 -2.38 -1.66 14.44; H141 -2.42 -0.81 15.99; H142 -3.85 -0.86 14.97"}, "notes_on_the_results": {"doubts": ["By intermediate 1, Al92–C126 parted too. The equation doesn't show that, and the energies include it.", "By the surface after the step, Al104 has lost 3 further bonds and risen 2.1 Å. So this path also pulls that atom from its site, and says little about the step at a more open one.", "This path leaves the surface 1.71 eV above its lowest form, so its reaction energy, and any rise to its products, overstate what the exchange has to cost."]}, "run_times": ["search for low forms with the learned potential PET-MAD and D3(BJ), 2 runs (129 to 132 atoms): 1,167 to 1,367 s each on 16 vCPUs (AMD EPYC, Intel Xeon).", "r²SCAN+rVV10 relaxation, with the learned potential PET-MAD choosing the steps, 10 runs (126 to 142 atoms): 31 to 217 s each on 16 vCPUs (AMD EPYC, Intel Xeon).", "r²SCAN+rVV10 single point, with a search for lower electronic states, 15 runs (126 to 142 atoms): 44 to 157 s each on 16 vCPUs (AMD EPYC, Intel Xeon, Intel Xeon 6975P-C).", "search for a molecule's low forms with the learned potential OrbMol-v2, 2 runs (10 to 13 atoms): 18 s each on 8 vCPUs (AMD EPYC).", "search for the step's paths with the learned potential PET-MAD and D3(BJ) (142 atoms): 16,969 s on 16 vCPUs (AMD EPYC).", "r²SCAN+rVV10 relaxation of a molecule in the DFT code, with the learned potential PET-MAD choosing the steps, 3 runs (10 to 13 atoms): 21 to 46 s each on 8 vCPUs (AMD EPYC, Intel Xeon).", "r²SCAN+rVV10 single point of a molecule in the DFT code, with a search for lower electronic states, 5 runs (10 to 13 atoms): 26 to 50 s each on 8 vCPUs (AMD EPYC).", "r²SCAN+rVV10 search for saddles and their ends in the DFT code, with the learned potential PET-MAD choosing the steps (142 atoms): 1,517 s on 16 vCPUs (Intel Xeon).", "rev-vdW-DF2 single point of a molecule in the DFT code, with a search for lower electronic states, 4 runs (10 to 13 atoms): 19 to 42 s each on 8 vCPUs (AMD EPYC, Intel Xeon).", "RPBE single point of a molecule in the DFT code, with a search for lower electronic states, 4 runs (10 to 13 atoms): 11 to 19 s each on 8 vCPUs (AMD EPYC).", "HSE06-D3(BJ) single point of a molecule in the DFT code, with a search for lower electronic states, 4 runs (10 to 13 atoms): 29 to 46 s each on 8 vCPUs (AMD EPYC).", "ωB97M-V single point of a molecule in the DFT code, with a search for lower electronic states, 2 runs (10 to 13 atoms): 74 to 118 s each on 8 vCPUs (AMD EPYC).", "rev-vdW-DF2 single point, with a search for lower electronic states, 4 runs (126 to 132 atoms): 33 to 71 s each on 16 vCPUs (AMD EPYC).", "RPBE single point, with a search for lower electronic states, 4 runs (126 to 132 atoms): 27 to 49 s each on 16 vCPUs (AMD EPYC, Intel Xeon).", "HSE06-D3(BJ) single point, with a search for lower electronic states (129 atoms): 14 s on one H100.", "ωB97M-V single point, with a search for lower electronic states (129 atoms): 23 s on one H100.", "rev-vdW-DF2 single points on 5 structures in the DFT code, with a search for lower electronic states (142 atoms): 253 s on 16 vCPUs (Intel Xeon).", "RPBE single points on 5 structures in the DFT code, with a search for lower electronic states (142 atoms): 216 s on 16 vCPUs (Intel Xeon).", "HSE06-D3(BJ) single points on 5 structures in the DFT code, with a search for lower electronic states (142 atoms): 69 s on one H100.", "ωB97M-V single points on 5 structures in the DFT code, with a search for lower electronic states (142 atoms): 126 s on one H100.", "r²SCAN+rVV10 force constants by finite differences in the DFT code, 6 runs (129 to 142 atoms): 527 to 1,177 s each on 16 vCPUs (AMD EPYC, Intel Xeon).", "r²SCAN+rVV10 force constants by finite differences in the DFT code, 2 runs (10 to 13 atoms): 113 to 297 s each on 8 vCPUs (AMD EPYC).", "HSE06-D3(BJ) single point, with a search for lower electronic states, 3 runs (126 to 132 atoms): 12 to 15 s each on one H200.", "ωB97M-V single point, with a search for lower electronic states, 3 runs (126 to 132 atoms): 24 to 27 s each on one H200.", "r²SCAN+rVV10 relaxation of a molecule in the DFT code, with the learned potential OrbMol-v2 choosing the steps, 2 runs (10 to 13 atoms): 20 to 28 s each on 16 vCPUs (AMD EPYC).", "a run of the DFT code that needed more memory, 2 runs (10 to 13 atoms): 31 to 49 s each on 8 vCPUs (AMD EPYC).", "ωB97M-V single point of a molecule in the DFT code, with a search for lower electronic states, 2 runs (10 to 13 atoms): 19 s each on one H200."]}